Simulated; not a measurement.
{"formula": "NaNpI6", "space_group": "R-3", "property": "magnetic ground state among collinear orders", "method": {"name": "r²SCAN+rVV10", "program": "dft", "known_error": "On compounds of Ce, Yb and the actinides in our tests, it told rightly whether a magnet has a net moment or is an antiferromagnet in 29 of 41, and gave moments to 30 of 43 that have no magnetic order."}, "notes": ["The moments are spins alone, and a site's is that within a sphere whose radius is about 0.4 of its atom's shortest bond.", "The values with spin–orbit coupling rest on a further run, with no atom moved and the spins started along c. All the others leave it out. A small change in an actinide's spin doesn't show that the coupling matters little.", "A partly filled 5f shell has several states in r²SCAN, and a calculation can end in one that is up to 0.1 eV per atom above the lowest, with another gap and another ranking of the magnetic orders.", "The moments on neptunium are the spins alone, without the orbital moment, which opposes the spin and is usually as large or larger. The real moments on neptunium, and their order, may be quite different, or they may vanish.", "r²SCAN puts the filled 5f levels of neptunium too high and the empty ones too low, so the real gap may be much wider than r²SCAN's, as it was by 1.5 to 2 eV in our tests of three dioxides."], "caution": "Some of these results are doubtful; see the notes after them.", "values": {"magnetic_order": "antiferromagnetic", "kind_of_order_is_decided_in_this_method": true, "net_moment_μB_per_formula_unit": 0.0, "site_moments_μB": {"Np": [2.84, -2.84], "I": [0.11, -0.11]}, "with_spin_orbit": {"sizes_of_spin_moments_μB": {"Np": 2.62}}, "without_it_on_the_same_k_points": {"sizes_of_spin_moments_μB": {"Np": 2.84}}, "list_of_orders": [{"order": "the ground state's order (spins opposed in 2/3 of the Np–Np pairs at 7.38 Å and 1/3 at 8.16 Å)", "energy_meV_per_magnetic_atom": -10.9}, {"order": "spins opposed in 2/3 of the Np–Np pairs at 7.38 Å and 2/3 at 8.16 Å", "energy_meV_per_magnetic_atom": -10.2}, {"order": "parallel spins", "energy_meV_per_magnetic_atom": 0}, {"order": "spins opposed in none of the Np–Np pairs at 7.38 Å and all at 8.16 Å", "energy_meV_per_magnetic_atom": 1.8}]}, "structure": {"cell": {"a": 7.379, "c": 20.871}, "sites": [["Na", "3a", 0, 0, 0], ["Np", "3b", 0, 0, 0.5], ["I", "18f", 0.0233, 0.3345, 0.4185]], "relaxed_in": "r²SCAN+rVV10", "starting_structure": "a calculated one from the Alexandria database"}, "ground_state": {"method": "r²SCAN+rVV10", "program": "dft", "energy_above_hull_meV_per_atom": 103}, "notes_on_the_results": {"notes": ["By their coarse meshes of k-points, the list's energies can be several meV off.", "Spins are opposed in 2/3 of the Np–Np pairs at 7.38 Å and in 1/3 at 8.16 Å. The spins form alternating (101) layers, 6.1 Å apart. With its spins parallel, the net moment is 2.00 μB per formula unit, which counts the spin outside the spheres too.", "This is the lowest state found from ten collinear starts. The list's distances and energies, per Np, are from rougher runs with fewer k-points, on one structure close to the final one. With the two compared states relaxed and with the full k-points, this state lies 10.6 meV per Np below parallel spins.", "The starting structure's symmetry leaves electrons in a partly filled degenerate level, which this order's lower symmetry splits. Parallel spins weren't found with the same distortion, so the small difference between the two may hold more than a coupling of the spins.", "Spin–orbit coupling, which the search of orders leaves out, splits an f shell's levels by itself, so the real crystal may gain nothing by distorting."]}}